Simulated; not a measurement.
{"formula": "Sr3Rh2Sb4", "space_group": "C2/m", "property": "Mössbauer parameters", "of": {"nucleus": "121Sb"}, "method": {"name": "r²SCAN+rVV10", "program": "dft", "known_error": "In our tests its isomer shifts missed 16 measured ones by 0.5 mm/s on average, and its quadrupole couplings missed 83 measured ones of various elements, three of them Sb's, by 10% in the median."}, "notes": ["The parameters are for atoms at rest. Velocities are for the γ ray of 37.13 keV. The coupling is eQVzz, for the ground level's tabulated quadrupole moment Q of −543 mb (Stone, IAEA, INDC(NDS)-0833, 2021). A site's number counts its element's sites in the structure's order.", "The isomer shift is against InSb, from the density at the nucleus by a straight line that is fitted to the measured shifts of 16 sites. In our tests that line put InSb itself at +0.47 mm/s, and not at zero. How well it ranks similar crystals hasn't been tested.", "Spin–orbit coupling is left out, which can move the gradients at and beside Sb. In our tests it moved some heavy elements' by next to nothing, and Bi's in Bi₂Se₃ by over half."], "values": {"sites": {"Sb1": {"isomer_shift_mm_per_s": 0.92, "quadrupole_coupling_mm_per_s": -8.27, "Vzz_1e21_V_per_m2": 18.9, "asymmetry": 0.19, "Vzz_axis": "at 72° to its shortest bond (to Rh)"}, "Sb2": {"isomer_shift_mm_per_s": -0.56, "quadrupole_coupling_mm_per_s": 15.02, "Vzz_1e21_V_per_m2": -34.3, "asymmetry": 0.25, "Vzz_axis": "at 64° to its shortest bond (to Rh)"}}, "mean_isomer_shift_mm_per_s": 0.18}, "structure": {"cell": {"a": 11.973, "b": 4.65, "c": 9.047, "beta": 106.83}, "sites": [["Sr", "2a", 0, 0, 0], ["Sr", "4i", 0.383, 0, 0.3048], ["Rh", "4i", 0.2992, 0, 0.614], ["Sb", "4i", 0.1025, 0, 0.3919], ["Sb", "4i", 0.2924, 0, 0.9062]], "relaxed_in": "r²SCAN+rVV10", "starting_structure": "a calculated one from the Alexandria database"}, "ground_state": {"method": "r²SCAN+rVV10", "program": "dft", "energy_above_hull_meV_per_atom": 84, "magnetic_order": "none"}, "notes_on_the_results": {"notes": ["By Löwdin's projections, Sb1's valence shell holds 1.50 s and 3.49 p electrons, of which the p orbital along the axis of Vzz holds 1.08 electrons, and the two across it 1.20 each on average; Sb2's valence shell holds 1.56 s and 3.50 p electrons, of which the p orbital along the axis of Vzz holds 1.40 electrons, and the two across it 1.05 each on average. These counts move charge from anions to cations, so they compare only between sites with like neighbours, and to about 0.03 electron. In our tests such counts followed large changes of a gradient, but not always those of about 10%. In a few test crystals an s electron was worth about −19 mm/s of shift, and a p electron +1."]}, "run_times": {"this_property": ["r²SCAN+rVV10 single point with electric field gradients, 2 runs (9 atoms): 19 s (810 k-points) and 37 s (1,728 k-points) on 16 vCPUs (AMD EPYC).", "r²SCAN+rVV10 single point (9 atoms, 450 k-points): 21 s on 16 vCPUs (AMD EPYC).", "Together these used 21 vCPU-minutes."]}}